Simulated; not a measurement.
{"formula": "CaTe2F10", "space_group": "C2/c", "property": "relaxed structure and formation energy", "method": {"name": "r²SCAN+rVV10", "program": "our DFT code", "known_error": "On layered crystals in our tests, it missed measured formation enthalpies by 0.08 eV per atom and volumes by 1.9% on average; but in 131 F-rich crystals, r²SCAN+rVV10, mostly without a U, made every volume smaller than the measured one, by 6% on average. Its competing phases and elements may have used any of our builds. Put on one zero, their energies agreed within 0.13 meV per atom in nine of ten, but about one magnetic run in fifty ended in another state."}, "notes": ["DFT took every step of the relaxation. No distortion of lower symmetry was looked for, except any that an order of spins or orbitals brings, so the crystal may be unstable against one.", "The values with spin–orbit coupling rest on a further run, with no atom moved. All the others leave it out. In our tests on six compounds, our DFT code and VASP differed by 0.01 eV per atom on average in the coupling's effect on the formation energy.", "The hull is built from a list of measured and predicted phases of these elements, in the same method. Most of those were relaxed by a learned potential and then loosely by DFT, which in a few left the potential's cell as it was.", "A label such as F1 counts that element's sites, in the structure's order.", "The formation energy is relative to fcc Ca, trigonal Te and F₂ molecules.", "Our list of phases has no other structure of this formula, so none was compared.", "The gap of a halide in r²SCAN+rVV10 is typically 25 to 35% too narrow, by our tests."], "structure": {"cell": {"a": 17.512, "b": 4.27, "c": 10.121, "beta": 111.01}, "sites": [["Ca", "4e", 0, 0.1287, 0.25], ["Te", "8f", 0.1538, 0.5014, 0.0489], ["F", "8f", 0.0612, 0.2271, 0.511], ["F", "8f", 0.0658, 0.3386, 0.8613], ["F", "8f", 0.0939, 0.3027, 0.1592], ["F", "8f", 0.1733, 0.167, 0.429], ["F", "8f", 0.1978, 0.218, 0.706]], "relaxed_in": "r²SCAN+rVV10", "before_relaxation": {"source": "a guess, made by putting other elements into another crystal's structure, and relaxing or resizing it with learned potentials", "space_group": "C2/c", "cell": {"a": 17.769, "b": 4.499, "c": 9.868, "beta": 110.33}, "sites": [["Ca", "4e", 0, 0.1049, 0.25], ["Te", "8f", 0.1534, 0.4951, 0.0481], ["F", "8f", 0.0615, 0.2463, 0.5091], ["F", "8f", 0.0693, 0.328, 0.8594], ["F", "8f", 0.0914, 0.2865, 0.1548], ["F", "8f", 0.1732, 0.1842, 0.4285], ["F", "8f", 0.1956, 0.2454, 0.7132]]}}, "values": {"formation_energy_eV_per_atom": -2.728, "energy_above_hull_meV_per_atom": 9, "cohesive_energy_eV_per_atom": 3.97, "band_gap_eV": 5.8, "gap_is_direct": false, "least_direct_gap_eV": 5.93, "density_g_per_cm3": 4.56, "volume_Å3_per_atom": 13.59, "magnetic_order": "none", "formation_energy_with_spin_orbit_eV_per_atom": -2.717, "band_gap_with_spin_orbit_eV": 5.7, "least_direct_gap_with_spin_orbit_eV": 5.84, "dimensions_of_bonding": 2, "is_polar": false, "nearest_neighbours_Å": {"Te–F": 1.92, "Ca–F": 2.28}, "neighbours": {"Ca": "8 F at 2.28 to 2.62 Å [2 more F at 2.93 Å]", "Te": "5 F at 1.92 to 2.09 Å", "F1 and F3": "1 Te at 1.92 to 1.98 Å and 1 Ca at 2.28 to 2.50 Å", "F2": "1 Te at 2.09 Å and 2 Ca at 2.38 and 2.62 Å", "F4 and F5": "1 Te at 1.92 to 1.97 Å"}, "lowest_mixture_of_other_formulas": [{"formula": "TeF4", "space_group": "P2_12_12_1", "share_of_atoms": 0.769, "formation_energy_eV_per_atom": -2.272, "structure_is_from": "the Materials Project"}, {"formula": "CaF2", "space_group": "Fm-3m", "share_of_atoms": 0.231, "formation_energy_eV_per_atom": -4.289, "structure_is_from": "the Materials Project"}], "energy_above_that_mixture_meV_per_atom": 9}, "notes_on_the_results": {"notes": ["Through its 8 F, Ca shares edges with 2 Ca and 2 Te, and corners with 4 Te. Through its 5 F, Te shares an edge with 1 Ca, and corners with 2 Ca.", "The strongest bonds, judged by their lengths, form layers, and the shortest contact between those is F–F at 2.65 Å.", "Started from a learned potential's guess instead, DFT ends with 26 of the 26 atoms over 0.15 Å from the places that are given, by up to 1.03 Å for F, in a cell that is strained by up to 19%. That is 9 meV higher for all 26 atoms together, though on another k-mesh.", "No moments survive from a start with parallel spins.", "The band gap is indirect, from a point near k = (0, 0.4, 0) to a point near k = (0.33, 0, −0.23). The least direct gap lies at a point near k = (1, 0.35, 0). Here k is in the reciprocal axes of the conventional cell."]}, "run_times": {"relaxation_and_ground_state": ["The learned potential PET-MAD, first guess at the structure, which DFT may not use (26 atoms): 23 s on 4 vCPUs (AMD EPYC).", "Our DFT code, r²SCAN+rVV10 single point, 2 runs (26 atoms, 36 k-points, spin-polarised): 10 s each on 16 vCPUs (AMD EPYC).", "Our DFT code, r²SCAN+rVV10 single point (26 atoms, 24 k-points): 12 s on 4 vCPUs (Intel Xeon).", "Our DFT code, r²SCAN+rVV10 relaxation, 6 runs (26 atoms): from 11 s (36 k-points, 5 steps) to 23 s (36 k-points, 12 steps) on 16 vCPUs (AMD EPYC), summing to 89 s.", "Our DFT code, r²SCAN+rVV10 single point with band energies, 3 runs (26 atoms, 36 k-points): from 9 s (bands at 33 k-points) to 15 s (bands at 65 k-points) on 16 vCPUs (AMD EPYC), summing to 33 s.", "Our DFT code, r²SCAN+rVV10+SOC single point with band energies (26 atoms, 24 k-points, bands at 14 k-points): 20 s on 16 vCPUs (AMD EPYC).", "Together these used 46 vCPU-minutes."]}}